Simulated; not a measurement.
{"material": "amorphous Mg₁O₀.₈₆N₀.₁ on SiGe", "family": "amorphous insulators on silicon, germanium and other cubic channels", "design": {"channel": "SiGe", "host": "Mg", "guest": null, "share": 0.2, "nitrogen": 0.1}, "what": "one periodic stack of amorphous Mg₁O₀.₈₆N₀.₁ and SiGe(001), with two interfaces", "formula": "Mg81Ge44N10O82Si44", "method": "A stack is periodic, with two abrupt interfaces on SiGe(001), and has no native oxide, interlayer, hydrogen or fixed charge. The insulator has just enough extra anions to take the electrons of the faces' cut bonds. The channel is an unstrained, ordered cell of eight atoms, and not a random alloy. The insulator was melted and quenched between the faces by the learned potential PET-MAD, with every mass set to 25 u, under restraints that keep the channel whole, its back bonds free of anions, the anions apart and the film unpolarised. Then r²SCAN relaxed it for up to about eight steps at one k-point, with the channel's inner planes held, and lined up the two sides by the potentials at their atoms. The insulator's edges are medians over 6 cells of the glass alone, which PET-MAD quenched and r²SCAN relaxed. They are from PBE0 with 1/ε∞ of exact exchange, in one snapshot of PET-MAD's zero-point and 300 K vibrations. The channel's edges are HSE06's at r²SCAN's lattice, with the valence edge raised as spin–orbit coupling raises r²SCAN's. The code is our DFT code, but for the channel's lattice and spin–orbit shift and the glass's ε∞, which are VASP's.", "check_against_measurements": {"summary": "This method failed its check, against internal photoemission from one group on 12 channels and photoemission from seven groups on silicon. Between channels, a change in the insulator's conduction edge over the channel's valence edge was 0.68 eV off (root mean square), where 0.5 was allowed and predicting no change gives 0.70. A change of insulator was 0.69 eV off for electrons, against 0.64, and 0.87 for holes, against 0.92. Without silica, both were about twice as far off as predicting no change. Against internal photoemission, the conduction edges of insulators other than silica lay 0.5 eV too low on silicon, on average, and 0.5 eV too high on germanium. Barriers for holes were 0.7 eV too high on average, and Al₂O₃'s and HfO₂'s on silicon 0.9 to 2.3 eV too high. Nine of the alloy channels weren't compared, SiGe among them. The channel's gap, which the barrier for electrons subtracts, is unchecked, as are the density, the permittivity and the bonds.", "properties": {}}, "caveats": ["The potential feels no long-range field, and it sets where the ions near the interface end up, and so the interface's dipole. Melting eight pairs again in r²SCAN moved their mean barriers by up to 0.7 eV, and the standard errors leave that out.", "A stack has a gap if r²SCAN gives it over 0.3 eV at its one k-point. The others are averaged in, and the mean is unsound if they are the majority.", "By our own rule, a cell is partly crystallised if its cations' strongest Bragg peak is over half a perfect crystal's. Glassy ones have 0.15 to 0.4 of it, and some lie between.", "The hybrid's gaps of these glasses can miss those of real films by about 2 eV either way. Silica's is 9.9 eV against a measured 8.9 (Afanas'ev and Stesmans, 2000)."], "this_stack": {"electron_barrier_ev": 2.052, "hole_barrier_ev": 1.253, "r2scan_gap_at_one_k_point_ev": 0.38}, "mean_of_all_stacks": {"electron_barrier_ev": 1.463, "hole_barrier_ev": 1.841, "percent_with_a_gap": 70.0}, "partly_crystallised": false, "strongest_bragg_peak_of_the_cations": 0.21, "mean_atom_of_the_channel_faces": {"bonds_to_insulator_anions": 1.938, "bonds_to_insulator_cations": 0.375, "bonds_along_the_face": 0.0, "share_with_under_four_bonds": 0.0}, "largest_force_left_ev_angstrom": 0.137, "quench_ps": 14.4, "structure_from_learned_potential": {"lattice_angstrom": [[11.106, 0.0, 0.0], [0.0, 11.106, 0.0], [0.0, 0.0, 32.413]], "sites_fractional": [["Si", 0.997, 0.0039, 0.4257], ["Ge", 0.2887, 0.2913, 0.4315], ["Si", 0.9932, 0.4821, 0.4288], ["Ge", 0.2525, 0.7616, 0.4333], ["Si", 0.4672, 0.9799, 0.4337], ["Ge", 0.7718, 0.266, 0.4232], ["Si", 0.5092, 0.4796, 0.4273], ["Ge", 0.7977, 0.7787, 0.4358], ["Si", 0.1362, 0.3845, 0.3863], ["Ge", 0.3777, 0.1256, 0.3874], ["Si", 0.128, 0.8762, 0.3861], ["Ge", 0.3866, 0.6312, 0.39], ["Si", 0.6303, 0.3775, 0.3804], ["Ge", 0.8884, 0.1294, 0.3801], ["Si", 0.6227, 0.8728, 0.3925], ["Ge", 0.8929, 0.6332, 0.3876], ["Si", 0.0143, 0.2585, 0.3419], ["Ge", 0.2481, 0.0052, 0.3434], ["Si", 0.0085, 0.7545, 0.3424], ["Ge", 0.2562, 0.5115, 0.3438], ["Si", 0.5036, 0.2477, 0.3427], ["Ge", 0.7436, 0.9999, 0.3448], ["Si", 0.5093, 0.7514, 0.345], ["Ge", 0.7564, 0.5109, 0.3429], ["Si", 0.1223, 0.125, 0.2998], ["Ge", 0.3778, 0.375, 0.2998], ["Si", 0.1223, 0.625, 0.2998], ["Ge", 0.3778, 0.875, 0.2998], ["Si", 0.6223, 0.125, 0.2998], ["Ge", 0.8778, 0.375, 0.2998], ["Si", 0.6223, 0.625, 0.2998], ["Ge", 0.8778, 0.875, 0.2998], ["Si", 0.0027, 0.0, 0.257], ["Ge", 0.2472, 0.25, 0.257], ["Si", 0.0027, 0.5, 0.257], ["Ge", 0.2472, 0.75, 0.257], ["Si", 0.5027, 0.0, 0.257], ["Ge", 0.7472, 0.25, 0.257], ["Si", 0.5027, 0.5, 0.257], ["Ge", 0.7472, 0.75, 0.257], ["Si", 0.1223, 0.375, 0.2142], ["Ge", 0.3778, 0.125, 0.2142], ["Si", 0.1223, 0.875, 0.2142], ["Ge", 0.3778, 0.625, 0.2142], ["Si", 0.6223, 0.375, 0.2142], ["Ge", 0.8778, 0.125, 0.2142], ["Si", 0.6223, 0.875, 0.2142], ["Ge", 0.8778, 0.625, 0.2142], ["Si", 0.0027, 0.25, 0.1713], ["Ge", 0.2472, 0.0, 0.1713], ["Si", 0.0027, 0.75, 0.1713], ["Ge", 0.2472, 0.5, 0.1713], ["Si", 0.5027, 0.25, 0.1713], ["Ge", 0.7472, 0.0, 0.1713], ["Si", 0.5027, 0.75, 0.1713], ["Ge", 0.7472, 0.5, 0.1713], ["Si", 0.1223, 0.125, 0.1285], ["Ge", 0.3778, 0.375, 0.1285], ["Si", 0.1223, 0.625, 0.1285], ["Ge", 0.3778, 0.875, 0.1285], ["Si", 0.6223, 0.125, 0.1285], ["Ge", 0.8778, 0.375, 0.1285], ["Si", 0.6223, 0.625, 0.1285], ["Ge", 0.8778, 0.875, 0.1285], ["Si", 0.002, 0.9999, 0.0853], ["Ge", 0.2476, 0.2514, 0.0865], ["Si", 0.9964, 0.5054, 0.0847], ["Ge", 0.255, 0.7485, 0.0864], ["Si", 0.5009, 0.003, 0.0865], ["Ge", 0.7496, 0.2509, 0.0834], ["Si", 0.5062, 0.4965, 0.083], ["Ge", 0.7534, 0.7446, 0.0864], ["Si", 0.1135, 0.37, 0.0458], ["Ge", 0.3886, 0.1392, 0.0438], ["Si", 0.1344, 0.8805, 0.0459], ["Ge", 0.3832, 0.6269, 0.0409], ["Si", 0.6323, 0.3765, 0.037], ["Ge", 0.8846, 0.1268, 0.0399], ["Si", 0.6254, 0.8735, 0.0482], ["Ge", 0.8846, 0.6374, 0.0384], ["Si", 0.0279, 0.2328, 0.9978], ["Ge", 0.2443, 0.0262, 0.0041], ["Si", 0.0448, 0.7481, 0.9995], ["Ge", 0.2178, 0.517, 0.0073], ["Si", 0.5351, 0.2234, 0.9968], ["Ge", 0.7377, 0.0019, 0.002], ["Si", 0.5341, 0.7405, 0.0023], ["Ge", 0.7508, 0.5166, 0.9917], ["Mg", 0.5792, 0.3382, 0.6316], ["O", 0.7704, 0.9444, 0.9508], ["N", 0.4312, 0.3625, 0.448], ["Mg", 0.3724, 0.8357, 0.597], ["Mg", 0.5367, 0.0099, 0.8335], ["O", 0.0046, 0.8962, 0.561], ["O", 0.4343, 0.4314, 0.6648], ["Mg", 0.2494, 0.4384, 0.7906], ["Mg", 0.0436, 0.2737, 0.8001], ["Mg", 0.2786, 0.1884, 0.7635], ["Mg", 0.6471, 0.9672, 0.5987], ["O", 0.8741, 0.2055, 0.6927], ["Mg", 0.4565, 0.6787, 0.9145], ["O", 0.8515, 0.7446, 0.9072], ["Mg", 0.1913, 0.6856, 0.5107], ["O", 0.0625, 0.9868, 0.703], ["N", 0.8027, 0.7294, 0.488], ["Mg", 0.3951, 0.1183, 0.5739], ["O", 0.5341, 0.2994, 0.5285], ["Mg", 0.3091, 0.3399, 0.6298], ["Mg", 0.0424, 0.294, 0.7029], ["Mg", 0.4845, 0.5863, 0.6422], ["Mg", 0.1678, 0.7708, 0.6635], ["Mg", 0.7796, 0.014, 0.8047], ["O", 0.9511, 0.3856, 0.6237], ["Mg", 0.0365, 0.5482, 0.7488], ["Mg", 0.5438, 0.7293, 0.8243], ["O", 0.8276, 0.0024, 0.6319], ["O", 0.5591, 0.0435, 0.8937], ["Mg", 0.8517, 0.8378, 0.5378], ["O", 0.5074, 0.7956, 0.5034], ["Mg", 0.9078, 0.5967, 0.5255], ["Mg", 0.9497, 0.8333, 0.7083], ["O", 0.2774, 0.471, 0.9595], ["Mg", 0.6702, 0.5354, 0.8878], ["Mg", 0.3756, 0.3832, 0.5133], ["Mg", 0.6879, 0.625, 0.689], ["Mg", 0.451, 0.4593, 0.8512], ["O", 0.182, 0.3565, 0.6707], ["Mg", 0.7142, 0.8398, 0.7518], ["O", 0.1714, 0.7709, 0.8129], ["O", 0.6264, 0.1077, 0.7865], ["Mg", 0.8003, 0.2851, 0.8328], ["O", 0.2542, 0.2682, 0.9], ["Mg", 0.0645, 0.4893, 0.655], ["Mg", 0.9744, 0.063, 0.6597], ["O", 0.9622, 0.4551, 0.7054], ["Mg", 0.9329, 0.9006, 0.9163], ["Mg", 0.004, 0.0576, 0.7552], ["N", 0.6907, 0.4994, 0.6376], ["O", 0.8554, 0.6963, 0.5756], ["O", 0.8671, 0.9258, 0.7607], ["Mg", 0.8709, 0.3381, 0.91], ["O", 0.5248, 0.7014, 0.6824], ["O", 0.6265, 0.2536, 0.6889], ["O", 0.9833, 0.2735, 0.953], ["O", 0.04, 0.8288, 0.9574], ["Mg", 0.6104, 0.859, 0.673], ["O", 0.0499, 0.1155, 0.607], ["Mg", 0.8936, 0.337, 0.4981], ["Mg", 0.1359, 0.4353, 0.5232], ["Mg", 0.1109, 0.178, 0.918], ["O", 0.6053, 0.0931, 0.9841], ["Mg", 0.5944, 0.9408, 0.5177], ["Mg", 0.9922, 0.0705, 0.8506], ["N", 0.7433, 0.2243, 0.477], ["O", 0.7722, 0.7821, 0.6954], ["Mg", 0.9391, 0.6079, 0.929], ["Mg", 0.6984, 0.7709, 0.9361], ["O", 0.2733, 0.8166, 0.7117], ["O", 0.5615, 0.9009, 0.7302], ["Mg", 0.0268, 0.7211, 0.594], ["O", 0.9959, 0.8004, 0.6491], ["O", 0.2163, 0.5403, 0.7428], ["Mg", 0.0655, 0.2863, 0.5922], ["Mg", 0.7621, 0.209, 0.7468], ["O", 0.4861, 0.2869, 0.8525], ["O", 0.1364, 0.1369, 0.9838], ["O", 0.2227, 0.383, 0.5787], ["Mg", 0.4783, 0.1395, 0.6717], ["O", 0.4329, 0.2217, 0.6197], ["O", 0.4926, 0.5031, 0.9075], ["O", 0.0271, 0.2833, 0.5314], ["O", 0.2501, 0.915, 0.6312], ["O", 0.0695, 0.9878, 0.8055], ["O", 0.6443, 0.5407, 0.7394], ["O", 0.4917, 0.2612, 0.9513], ["O", 0.8088, 0.4461, 0.5339], ["Mg", 0.2405, 0.5686, 0.5842], ["Mg", 0.9084, 0.0385, 0.5801], ["O", 0.3083, 0.9769, 0.9567], ["Mg", 0.1903, 0.8824, 0.9245], ["Mg", 0.4804, 0.0328, 0.7552], ["Mg", 0.7352, 0.0508, 0.9014], ["O", 0.8056, 0.4552, 0.8536], ["Mg", 0.4303, 0.6679, 0.5393], ["O", 0.6619, 0.801, 0.6156], ["Mg", 0.4882, 0.5502, 0.7702], ["Mg", 0.8296, 0.8189, 0.6354], ["O", 0.6111, 0.722, 0.8847], ["O", 0.0292, 0.5108, 0.476], ["O", 0.0679, 0.5628, 0.8877], ["Mg", 0.6394, 0.4456, 0.5174], ["Mg", 0.2317, 0.9363, 0.8118], ["N", 0.7965, 0.4906, 0.94], ["Mg", 0.1525, 0.3805, 0.8639], ["O", 0.2553, 0.0659, 0.5409], ["O", 0.3937, 0.6573, 0.5987], ["Mg", 0.5477, 0.2227, 0.4733], ["O", 0.0053, 0.2558, 0.8669], ["O", 0.4859, 0.9691, 0.5674], ["O", 0.592, 0.5898, 0.545], ["O", 0.5076, 0.8109, 0.9582], ["O", 0.1484, 0.6231, 0.6313], ["Mg", 0.7757, 0.7886, 0.8529], ["O", 0.079, 0.6042, 0.5477], ["O", 0.7146, 0.2478, 0.601], ["N", 0.4182, 0.3753, 0.7589], ["O", 0.8763, 0.9282, 0.4426], ["Mg", 0.6296, 0.6793, 0.4947], ["Mg", 0.1524, 0.9755, 0.5832], ["N", 0.5079, 0.0492, 0.4765], ["Mg", 0.331, 0.1951, 0.8496], ["O", 0.7478, 0.2216, 0.8893], ["O", 0.5922, 0.0254, 0.6518], ["O", 0.3452, 0.8985, 0.4454], ["Mg", 0.5442, 0.2728, 0.7948], ["O", 0.8857, 0.1653, 0.7955], ["Mg", 0.9489, 0.5518, 0.8401], ["Mg", 0.24, 0.9818, 0.6914], ["Mg", 0.8311, 0.3883, 0.6723], ["O", 0.8422, 0.9689, 0.8629], ["O", 0.8666, 0.6878, 0.8134], ["O", 0.6439, 0.6541, 0.9835], ["O", 0.7069, 0.3375, 0.7831], ["Mg", 0.6796, 0.1916, 0.5454], ["Mg", 0.2094, 0.6575, 0.8529], ["Mg", 0.3615, 0.9292, 0.5127], ["Mg", 0.1936, 0.5943, 0.9292], ["O", 0.5763, 0.5533, 0.8242], ["O", 0.2348, 0.2906, 0.484], ["Mg", 0.5584, 0.3946, 0.7153], ["Mg", 0.726, 0.5092, 0.7948], ["O", 0.2818, 0.7303, 0.9046], ["O", 0.3041, 0.5438, 0.5201], ["O", 0.0455, 0.4545, 0.8021], ["Mg", 0.219, 0.713, 0.757], ["Mg", 0.3051, 0.4302, 0.7082], ["Mg", 0.1384, 0.1591, 0.5084], ["Mg", 0.4822, 0.9862, 0.9444], ["N", 0.756, 0.011, 0.5403], ["Mg", 0.3761, 0.3718, 0.9276], ["O", 0.5987, 0.5314, 0.4626], ["Mg", 0.4382, 0.7793, 0.7259], ["Mg", 0.692, 0.6421, 0.5916], ["O", 0.1052, 0.2067, 0.7479], ["O", 0.8889, 0.3784, 0.4365], ["O", 0.2842, 0.5035, 0.8465], ["O", 0.0404, 0.7223, 0.7421], ["Mg", 0.8336, 0.0618, 0.4858], ["Mg", 0.5753, 0.226, 0.8982], ["Mg", 0.7319, 0.1401, 0.6545], ["N", 0.1048, 0.6175, 0.9828], ["O", 0.418, 0.7071, 0.7805], ["Mg", 0.8045, 0.4053, 0.5929], ["O", 0.6528, 0.8678, 0.8141], ["O", 0.2177, 0.2788, 0.8148], ["N", 0.372, 0.0528, 0.8086], ["O", 0.0788, 0.0058, 0.9003], ["Mg", 0.9966, 0.8124, 0.7929], ["O", 0.2812, 0.8005, 0.5434], ["O", 0.3613, 0.099, 0.7146], ["O", 0.0255, 0.0808, 0.4673]]}, "structure_after_r2scan": {"lattice_angstrom": [[11.106, 0.0, 0.0], [0.0, 11.106, 0.0], [0.0, 0.0, 32.413]], "sites_fractional": [["Si", 0.9829, 0.9945, 0.427], ["Ge", 0.2787, 0.2845, 0.431], ["Si", 0.9907, 0.4797, 0.4301], ["Ge", 0.2442, 0.755, 0.4349], ["Si", 0.4554, 0.9728, 0.4352], ["Ge", 0.77, 0.2663, 0.4229], ["Si", 0.5001, 0.4737, 0.4261], ["Ge", 0.7855, 0.7692, 0.4372], ["Si", 0.1289, 0.3802, 0.385], ["Ge", 0.371, 0.1209, 0.386], ["Si", 0.1203, 0.8717, 0.3874], ["Ge", 0.3801, 0.6295, 0.3903], ["Si", 0.6267, 0.3746, 0.38], ["Ge", 0.8847, 0.1271, 0.3805], ["Si", 0.6139, 0.87, 0.3914], ["Ge", 0.8859, 0.6278, 0.3872], ["Si", 0.0098, 0.2543, 0.3417], ["Ge", 0.2412, 0.9981, 0.3435], ["Si", 0.0039, 0.7517, 0.343], ["Ge", 0.2537, 0.5076, 0.3441], ["Si", 0.501, 0.2442, 0.3426], ["Ge", 0.7404, 0.9966, 0.345], ["Si", 0.5037, 0.7473, 0.3447], ["Ge", 0.7528, 0.5066, 0.3426], ["Si", 0.1223, 0.125, 0.2998], ["Ge", 0.3778, 0.375, 0.2998], ["Si", 0.1223, 0.625, 0.2998], ["Ge", 0.3778, 0.875, 0.2998], ["Si", 0.6223, 0.125, 0.2998], ["Ge", 0.8778, 0.375, 0.2998], ["Si", 0.6223, 0.625, 0.2998], ["Ge", 0.8778, 0.875, 0.2998], ["Si", 0.0027, 0.0, 0.257], ["Ge", 0.2472, 0.25, 0.257], ["Si", 0.0027, 0.5, 0.257], ["Ge", 0.2472, 0.75, 0.257], ["Si", 0.5027, 0.0, 0.257], ["Ge", 0.7472, 0.25, 0.257], ["Si", 0.5027, 0.5, 0.257], ["Ge", 0.7472, 0.75, 0.257], ["Si", 0.1223, 0.375, 0.2142], ["Ge", 0.3778, 0.125, 0.2142], ["Si", 0.1223, 0.875, 0.2142], ["Ge", 0.3778, 0.625, 0.2142], ["Si", 0.6223, 0.375, 0.2142], ["Ge", 0.8778, 0.125, 0.2142], ["Si", 0.6223, 0.875, 0.2142], ["Ge", 0.8778, 0.625, 0.2142], ["Si", 0.0027, 0.25, 0.1713], ["Ge", 0.2472, 0.0, 0.1713], ["Si", 0.0027, 0.75, 0.1713], ["Ge", 0.2472, 0.5, 0.1713], ["Si", 0.5027, 0.25, 0.1713], ["Ge", 0.7472, 0.0, 0.1713], ["Si", 0.5027, 0.75, 0.1713], ["Ge", 0.7472, 0.5, 0.1713], ["Si", 0.1223, 0.125, 0.1285], ["Ge", 0.3778, 0.375, 0.1285], ["Si", 0.1223, 0.625, 0.1285], ["Ge", 0.3778, 0.875, 0.1285], ["Si", 0.6223, 0.125, 0.1285], ["Ge", 0.8778, 0.375, 0.1285], ["Si", 0.6223, 0.625, 0.1285], ["Ge", 0.8778, 0.875, 0.1285], ["Si", 0.999, 0.0011, 0.0858], ["Ge", 0.2454, 0.2515, 0.0867], ["Si", 0.9953, 0.5048, 0.0847], ["Ge", 0.2519, 0.7503, 0.0862], ["Si", 0.4982, 0.004, 0.0867], ["Ge", 0.7472, 0.251, 0.0837], ["Si", 0.5048, 0.496, 0.0838], ["Ge", 0.7505, 0.7456, 0.0864], ["Si", 0.1111, 0.3681, 0.0454], ["Ge", 0.3799, 0.134, 0.0434], ["Si", 0.124, 0.8773, 0.0455], ["Ge", 0.3794, 0.6239, 0.042], ["Si", 0.6252, 0.3733, 0.0372], ["Ge", 0.877, 0.1232, 0.04], ["Si", 0.6182, 0.8712, 0.0482], ["Ge", 0.8767, 0.6326, 0.0381], ["Si", 0.0191, 0.2301, 0.9986], ["Ge", 0.233, 0.0213, 0.0042], ["Si", 0.0335, 0.7418, 0.0001], ["Ge", 0.2183, 0.5139, 0.008], ["Si", 0.5239, 0.2204, 0.9973], ["Ge", 0.7275, 0.9994, 0.0023], ["Si", 0.5253, 0.7371, 0.0031], ["Ge", 0.7395, 0.5129, 0.9919], ["Mg", 0.5469, 0.3223, 0.6315], ["O", 0.756, 0.9406, 0.9513], ["N", 0.4186, 0.3582, 0.4461], ["Mg", 0.3419, 0.8177, 0.5975], ["Mg", 0.5149, 0.9994, 0.8342], ["O", 0.9752, 0.8837, 0.5632], ["O", 0.4056, 0.4158, 0.6645], ["Mg", 0.2248, 0.4272, 0.7899], ["Mg", 0.0183, 0.2661, 0.8002], ["Mg", 0.2499, 0.1766, 0.7633], ["Mg", 0.6155, 0.9509, 0.5986], ["O", 0.8449, 0.1926, 0.6932], ["Mg", 0.4333, 0.666, 0.9143], ["O", 0.8267, 0.741, 0.9058], ["Mg", 0.1639, 0.6623, 0.5086], ["O", 0.0353, 0.9799, 0.7019], ["N", 0.7849, 0.7188, 0.4891], ["Mg", 0.3457, 0.0687, 0.5888], ["O", 0.5224, 0.2964, 0.5255], ["Mg", 0.2795, 0.3233, 0.6302], ["Mg", 0.0133, 0.2798, 0.7035], ["Mg", 0.4583, 0.5707, 0.6423], ["Mg", 0.1114, 0.7276, 0.6792], ["Mg", 0.7556, 0.0046, 0.8043], ["O", 0.9194, 0.3696, 0.6231], ["Mg", 0.0118, 0.5379, 0.7472], ["Mg", 0.5177, 0.7203, 0.8234], ["O", 0.7979, 0.9892, 0.6326], ["O", 0.541, 0.0363, 0.8944], ["Mg", 0.8247, 0.8258, 0.5397], ["O", 0.4831, 0.7843, 0.5008], ["Mg", 0.8844, 0.5869, 0.5297], ["Mg", 0.9138, 0.8311, 0.7084], ["O", 0.2712, 0.4717, 0.9589], ["Mg", 0.6475, 0.5278, 0.886], ["Mg", 0.363, 0.3707, 0.5116], ["Mg", 0.6604, 0.6118, 0.689], ["Mg", 0.4285, 0.4495, 0.8499], ["O", 0.1541, 0.3391, 0.672], ["Mg", 0.6857, 0.8319, 0.7514], ["O", 0.1456, 0.7593, 0.8126], ["O", 0.6004, 0.0948, 0.7866], ["Mg", 0.7756, 0.276, 0.8333], ["O", 0.2328, 0.2604, 0.9008], ["Mg", 0.0385, 0.4672, 0.653], ["Mg", 0.9441, 0.0562, 0.6593], ["O", 0.9356, 0.443, 0.7046], ["Mg", 0.9121, 0.8929, 0.9157], ["Mg", 0.9783, 0.0487, 0.7548], ["N", 0.66, 0.4851, 0.6377], ["O", 0.8289, 0.6852, 0.5782], ["O", 0.8403, 0.9166, 0.7597], ["Mg", 0.8538, 0.3322, 0.9101], ["O", 0.4974, 0.6858, 0.6829], ["O", 0.5964, 0.237, 0.6902], ["O", 0.9688, 0.2701, 0.9544], ["O", 0.0196, 0.8133, 0.9563], ["Mg", 0.5811, 0.8455, 0.6727], ["O", 0.0165, 0.1062, 0.606], ["Mg", 0.8703, 0.3201, 0.5006], ["Mg", 0.1191, 0.4245, 0.5253], ["Mg", 0.0886, 0.1709, 0.9174], ["O", 0.5983, 0.0937, 0.9851], ["Mg", 0.5678, 0.9281, 0.5174], ["Mg", 0.9675, 0.0627, 0.8496], ["N", 0.732, 0.2157, 0.4745], ["O", 0.7426, 0.7705, 0.6956], ["Mg", 0.9132, 0.6053, 0.9258], ["Mg", 0.6753, 0.7666, 0.9345], ["O", 0.246, 0.8045, 0.7102], ["O", 0.5329, 0.8894, 0.73], ["Mg", 0.0029, 0.7113, 0.5964], ["O", 0.9671, 0.7902, 0.6507], ["O", 0.1914, 0.532, 0.7417], ["Mg", 0.0349, 0.275, 0.591], ["Mg", 0.7311, 0.1972, 0.7463], ["O", 0.4618, 0.2764, 0.8525], ["O", 0.1254, 0.133, 0.9846], ["O", 0.1862, 0.3762, 0.5827], ["Mg", 0.4497, 0.1251, 0.6736], ["O", 0.403, 0.2047, 0.6207], ["O", 0.4749, 0.4921, 0.9061], ["O", 0.0115, 0.2755, 0.5297], ["O", 0.2506, 0.9495, 0.6251], ["O", 0.0437, 0.9762, 0.805], ["O", 0.6189, 0.5239, 0.7385], ["O", 0.4748, 0.256, 0.9522], ["O", 0.7902, 0.4356, 0.5349], ["Mg", 0.2126, 0.5594, 0.5864], ["Mg", 0.8757, 0.0266, 0.5806], ["O", 0.2897, 0.9694, 0.9561], ["Mg", 0.1705, 0.8748, 0.9237], ["Mg", 0.4512, 0.0181, 0.7563], ["Mg", 0.7163, 0.0465, 0.9019], ["O", 0.7836, 0.4483, 0.8528], ["Mg", 0.4044, 0.6547, 0.5389], ["O", 0.6333, 0.7869, 0.6159], ["Mg", 0.4631, 0.5396, 0.7687], ["Mg", 0.8015, 0.8054, 0.6349], ["O", 0.5858, 0.7137, 0.8845], ["O", 0.0432, 0.5234, 0.4736], ["O", 0.0456, 0.5546, 0.8882], ["Mg", 0.6231, 0.4396, 0.517], ["Mg", 0.2053, 0.9256, 0.8128], ["N", 0.7795, 0.4857, 0.9398], ["Mg", 0.1317, 0.3708, 0.8636], ["O", 0.2273, 0.0489, 0.5413], ["O", 0.3679, 0.6426, 0.599], ["Mg", 0.5408, 0.2192, 0.4709], ["O", 0.9832, 0.2485, 0.868], ["O", 0.4578, 0.9481, 0.5662], ["O", 0.5696, 0.5822, 0.544], ["O", 0.4923, 0.8042, 0.959], ["O", 0.1196, 0.6097, 0.6346], ["Mg", 0.7547, 0.7819, 0.8512], ["O", 0.0543, 0.5923, 0.5501], ["O", 0.6834, 0.2335, 0.6018], ["N", 0.3908, 0.3644, 0.759], ["O", 0.8603, 0.9191, 0.4422], ["Mg", 0.6085, 0.6708, 0.4937], ["Mg", 0.1186, 0.9694, 0.5829], ["N", 0.5015, 0.0462, 0.4759], ["Mg", 0.3068, 0.1842, 0.8498], ["O", 0.7269, 0.2173, 0.8909], ["O", 0.5597, 0.011, 0.651], ["O", 0.3313, 0.8973, 0.446], ["Mg", 0.5169, 0.2605, 0.7942], ["O", 0.8617, 0.1549, 0.7969], ["Mg", 0.9271, 0.5435, 0.8384], ["Mg", 0.2128, 0.9684, 0.6881], ["Mg", 0.8026, 0.3758, 0.6723], ["O", 0.8181, 0.9625, 0.863], ["O", 0.8512, 0.6835, 0.8132], ["O", 0.6357, 0.6521, 0.9848], ["O", 0.6804, 0.3236, 0.7842], ["Mg", 0.6386, 0.1742, 0.548], ["Mg", 0.1875, 0.6475, 0.8529], ["Mg", 0.3327, 0.9159, 0.5149], ["Mg", 0.1717, 0.587, 0.93], ["O", 0.5529, 0.5455, 0.823], ["O", 0.2253, 0.2743, 0.483], ["Mg", 0.5281, 0.3819, 0.714], ["Mg", 0.6993, 0.4945, 0.7932], ["O", 0.2603, 0.7222, 0.9044], ["O", 0.282, 0.5249, 0.5212], ["O", 0.0235, 0.4467, 0.8012], ["Mg", 0.2039, 0.7014, 0.7588], ["Mg", 0.2771, 0.4171, 0.708], ["Mg", 0.122, 0.1497, 0.5081], ["Mg", 0.4622, 0.9773, 0.9436], ["N", 0.7271, 0.9982, 0.5407], ["Mg", 0.3577, 0.363, 0.9265], ["O", 0.5892, 0.5223, 0.4618], ["Mg", 0.4106, 0.7683, 0.7246], ["Mg", 0.6635, 0.629, 0.5924], ["O", 0.0771, 0.1971, 0.7488], ["O", 0.8869, 0.3786, 0.4408], ["O", 0.2616, 0.4938, 0.846], ["O", 0.0204, 0.7147, 0.7373], ["Mg", 0.8059, 0.0486, 0.4855], ["Mg", 0.5542, 0.2198, 0.898], ["Mg", 0.7002, 0.1252, 0.6548], ["N", 0.106, 0.6164, 0.987], ["O", 0.3903, 0.6965, 0.7797], ["Mg", 0.7716, 0.3911, 0.5935], ["O", 0.6292, 0.8569, 0.8136], ["O", 0.1926, 0.2679, 0.8154], ["N", 0.3474, 0.0382, 0.8108], ["O", 0.0559, 0.9984, 0.9008], ["Mg", 0.9753, 0.8022, 0.7911], ["O", 0.2553, 0.7792, 0.5427], ["O", 0.3314, 0.0835, 0.716], ["O", 0.0106, 0.0678, 0.4689]]}, "definitions": "The barrier for holes is the channel's valence edge less the insulator's, and that for electrons is the insulator's conduction edge less the channel's. By our own rule, the glass's valence edge passes over one filled level for every 20 anions, which in oxides usually puts it 0.2 to 0.7 eV under the highest, and with nitrogen can put it further. Its conduction edge passes over up to as many empty levels that are spread over fewer than ten atoms.", "run_times": ["r²SCAN and HSE06 on the channel's crystal in our DFT code (8 atoms): 40 s on 16 vCPUs (AMD EPYC).", "melt, quench and vibrations of the glass with PET-MAD, 6 runs (133 atoms): 2,557 to 3,021 s each on 4 vCPUs (AMD EPYC).", "r²SCAN relaxation of the glass in our DFT code, 6 runs (133 atoms): 213 to 528 s each on 16 vCPUs (AMD EPYC).", "levels of the glass in our DFT code, once with HSE06 and twice with dielectric-dependent PBE0, 6 runs (133 atoms): 305 to 602 s each on 16 vCPUs (AMD EPYC).", "melt and quench of the insulator on the channel with PET-MAD, 10 runs (261 atoms): 1,072 to 2,346 s each on 16 vCPUs (AMD EPYC, Intel Xeon).", "r²SCAN relaxation of the stack in our DFT code, 10 runs (261 atoms): 134 to 624 s each on 16 vCPUs (AMD EPYC, Intel Xeon)."]}